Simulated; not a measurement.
{"formula": "Ag2BeSnSe4", "space_group": "I-4", "property": "point defect", "of": {"defect": "Sn on Ag's site", "site": ["Ag", "2a", 0, 0, 0]}, "method": {"name": "HSE06 supercell at one k-point, with the atoms held where r²SCAN+rVV10 left them after a search in PBEsol, and corrected for its size", "program": "VASP 6.6.1, with our DFT code for the band gap and the permittivities, our DFT code for the step to the valence-band top, and pydefect 0.10.1 for the correction", "known_error": "This sort of defect wasn't checked systematically, but donors' levels deeper than 0.1 eV were 0.3 eV from measured ones on average, and anion vacancies' 0.5 eV. Any check of this hybrid's levels against measurement, here or in the notes, used r²SCAN's step from the supercell's highest filled level to the valence-band top. None was repeated with the hybrid's own step, which is used here. That step is calculated in our DFT code, and is taken to be the same in VASP."}, "notes": ["Charges from +3 to −1 were calculated, in a supercell of 48 atoms whose images lie 10.9 Å apart. There, at one mean-value k-point, away from Γ, VASP relaxed 20 defect structures with PBEsol, and then, with r²SCAN+rVV10, the best at each charge that the defect held. A relaxation stops, often at its first step in the second functional, once it is predicted to gain under 4 meV more in the first or 8 meV in the second, and that gain is counted. One that runs out of steps may have up to 50 meV left. The size correction (after Kumagai and Oba) uses a static permittivity of 10.9 to 11.1 by axis. Of two sites it is on the one that is lowest at a charge of +3, by 0.00 eV in PBEsol. Its other charges were started only there, and on another site its levels may differ.", "A shallow level's depth isn't the hybrid's own, since the model takes its mass and permittivity from the study in r²SCAN.", "The remaining notes are on the crystal's structure and ground state.", "r²SCAN+rVV10 puts Cu's and Ag's filled d levels too high, so such a compound's gap is typically 0.6 to 1.1 eV too narrow, and can close."], "caution": "Some of these results are doubtful; see the notes after them.", "structure": {"cell": {"a": 5.965, "c": 10.844}, "sites": [["Ag", "2a", 0, 0, 0], ["Ag", "2c", 0, 0.5, 0.25], ["Be", "2b", 0, 0, 0.5], ["Sn", "2d", 0, 0.5, 0.75], ["Se", "8g", 0.2159, 0.227, 0.6127]], "relaxed_in": "r²SCAN+rVV10", "starting_structure": "a calculated one from the Alexandria database"}, "values": {"host_band_gap_eV": 1.43, "stable_charges": [2, 1, 0], "transition_levels": [{"charges": "+2/+1", "above_valence_band_eV": 0.04, "below_conduction_band_eV": 1.39}, {"charges": "+1/0", "above_valence_band_eV": 1.42, "below_conduction_band_eV": 0.02, "kind": "shallow donor"}]}, "ground_state": {"method": "r²SCAN+rVV10", "program": "our DFT code", "energy_above_hull_meV_per_atom": 15, "magnetic_order": "none"}, "notes_on_the_results": {"notes": ["VASP then ran HSE06 on five of the defect's structures and on the perfect cell, with the atoms held. Those are the states that were stable in r²SCAN or might become so, and the hybrid hasn't tested any other charge. The valence-band top is the perfect cell's highest level, moved by HSE06's own step from its k-point to the true top, and the gap of 1.4 eV is HSE06's by our DFT code. These values leave out spin–orbit coupling, which narrows the ground state's gap by 0.04 eV. The step from the perfect cell's highest filled level to the valence-band top is 0.19 eV, by two HSE06 runs in our DFT code on r²SCAN+rVV10's structures: the perfect supercell at its one k-point, and the crystal's own cell on a k-mesh. Having only one k-point shifts that level, usually downwards through the exact exchange, and counting the step from it cancels that error.", "As the Fermi level rises through the gap, the defect's charge goes from +2 to +1, then 0. (+2/+1) lies 0.04 eV above the valence-band top and 1.39 eV below the conduction-band bottom. (+1/0) is shallow: no deeper state of its electron was found, and a hydrogen-like model with a calculated band mass of 0.14 free-electron masses binds it by roughly 0.016 eV. No negative state was found to be stable in the gap (though the crossing (+1/−1) lies only 0.04 eV inside the conduction band).", "Counting from the valence-band top, the study from r²SCAN+rVV10's energies, in the same gap, has (+2/+1) at 0.09 eV; (+1/−1) at 1.37 eV.", "At a charge of +2, with one unpaired electron and 83% of the atoms' spin on one Sn and four Se, it has 4 Se at 2.73 to 2.77 Å, where Ag had 4 Se at 2.65 Å. At a charge of +1, it has 4 Se at 2.82 to 2.85 Å, where Ag had 4 Se at 2.65 Å, and lies 0.6 Å off the site.", "At a charge of −1 at least one starting structure didn't settle, or rearranged the whole cell, and is left out. That near the valence-band top, and at so high a charge, (+2/+1) may not lie in the gap at all, given the error of the correction for the cell's size.", "Places off the site weren't searched at a charge of +3, and so small an ion may lie lower at one. Only the nearest neighbours are listed, so longer bonds may be left out."]}, "run_times": {"this_property": ["Our DFT code, r²SCAN single point, 2 runs (8 atoms): 10 s (4×4×4 k-mesh) and 19 s (200 k-points) on 4 vCPUs (AMD EPYC).", "Our DFT code, r²SCAN single point with band energies, 3 runs (8 atoms): from 12 s (5×5×5 k-mesh, bands at 4 k-points) to 32 s (128 k-points, bands at 97 k-points) on 4 vCPUs (AMD EPYC), summing to 59 s.", "Our DFT code, HSE06 single point with band energies (8 atoms, 75 k-points, bands at 2 k-points): 68 s on 16 vCPUs (AMD EPYC).", "Our DFT code, r²SCAN DFPT Γ-point phonons, permittivity and Born charges with their ground state (8 atoms, 128 k-points, 9×9×9 k-mesh for the density and further k-points of its own for the field's response): 1.9 min on 16 vCPUs (AMD EPYC).", "pydefect, finite-size charge corrections, 25 runs: 2 to 3 s each on 4 vCPUs, summing to 54 s.", "Our DFT code, HSE06 single point of the perfect supercell for the step to the valence-band top (48 atoms, 1 k-point): 16 s on 16 vCPUs (Intel Xeon).", "Our DFT code, HSE06 single point with band edges for the step to the valence-band top (8 atoms, 125 k-points): 14 s on 16 vCPUs (Intel Xeon).", "Its runs, timed or not, include those on the perfect crystal, and the semilocal search for the defect's structures."]}}